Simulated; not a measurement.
{"formula": "C14H13NO4S", "space_group": "P-1", "property": "orbital make-up of the electronic states", "method": {"name": "r²SCAN+rVV10, with Löwdin's projections of the states", "program": "our DFT code", "known_error": "In our tests on 61 crystals, our DFT code and VASP agreed within 0.05 eV on a centre and 1 point on a share nine times in ten, but another choice of orbitals often changes a share by 10 to 60% of itself, and typically moves a centre by 0.1 eV, or by 0.3 for an early metal's d and 0.7 for a metal's p."}, "notes": ["Our DFT code projects the states on free atoms' orbitals, made orthogonal by Löwdin's method, and our own script averages over energy, so counts and shares are approximate.", "A shell's centre is the mean energy of the middle 80% of its filled states, over all its element's atoms, and its marks are the means around their 10% and 90% points. Its count includes its share of the bonds, so a formally empty shell has one too.", "Energies are from the valence-band top, and states are counted down to −12 eV. A shell may have gaps between its marks, so its centre is a mean and needn't be a level. Weight in a distant band can pull a mark far out, and the centre too.", "The shares of the highest filled and the lowest empty state are means over any states that are degenerate with them. Those within 0.3 eV can differ, since a flatter band nearby can outweigh that state.", "The rest of the states lies in shells that aren't named, such as most elements' outer s, or in no orbital, as between the atoms.", "The remaining notes are on the crystal's structure and ground state.", "In a crystal of molecules, the gap in r²SCAN+rVV10 was typically 35 to 45% narrower than by G₀W₀ in our tests."], "caution": "Some of these results are doubtful; see the notes after them.", "structure": {"cell": {"a": 5.086, "b": 6.785, "c": 19.317, "alpha": 81.67, "beta": 83.07, "gamma": 72.85}, "sites": [["C", "2i", 0.0151, 0.2852, 0.4456], ["C", "2i", 0.032, 0.1063, 0.4084], ["C", "2i", 0.0599, 0.1186, 0.127], ["C", "2i", 0.0334, 0.2659, 0.8697], ["C", "2i", 0.0626, 0.7659, 0.3405], ["C", "2i", 0.1575, 0.759, 0.172], ["C", "2i", 0.1348, 0.9015, 0.9145], ["C", "2i", 0.1578, 0.0548, 0.669], ["C", "2i", 0.2055, 0.9513, 0.1706], ["C", "2i", 0.1744, 0.8858, 0.6344], ["C", "2i", 0.1759, 0.0967, 0.913], ["C", "2i", 0.2517, 0.9264, 0.4174], ["C", "2i", 0.266, 0.7559, 0.3841], ["C", "2i", 0.3044, 0.7149, 0.9567], ["H", "2i", 0.0973, 0.2675, 0.1268], ["H", "2i", 0.0977, 0.4271, 0.7049], ["H", "2i", 0.0736, 0.4149, 0.8668], ["H", "2i", 0.2104, 0.3905, 0.5047], ["H", "2i", 0.1872, 0.6038, 0.976], ["H", "2i", 0.3145, 0.0484, 0.7034], ["H", "2i", 0.3525, 0.9713, 0.2031], ["H", "2i", 0.3244, 0.1154, 0.9455], ["H", "2i", 0.346, 0.7468, 0.6406], ["H", "2i", 0.3775, 0.7567, 1.0018], ["H", "2i", 0.4079, 0.9194, 0.4517], ["H", "2i", 0.432, 0.6144, 0.3925], ["H", "2i", 0.4844, 0.6357, 0.9238], ["O", "2i", 0.1917, 0.5635, 0.5525], ["O", "2i", 0.2372, 0.2691, 0.4768], ["O", "2i", 0.3082, 0.3608, 0.2133], ["O", "2i", 0.4409, 0.4149, 0.7479], ["N", "2i", 0.0866, 0.5887, 0.3059], ["S", "2i", 0.3068, 0.5547, 0.235]], "relaxed_in": "r²SCAN+rVV10", "starting_structure": "a measured one from the Crystallography Open Database"}, "values": {"filled_shells": {"C 2p": {"electrons_per_atom": 2.8, "centre_eV": -4.47, "lower_mark_eV": -9.1, "upper_mark_eV": -0.7}, "H 1s": {"electrons_per_atom": 0.7, "centre_eV": -5.57, "lower_mark_eV": -9.9, "upper_mark_eV": -2.8}, "O 2p": {"electrons_per_atom": 4.7, "centre_eV": -3.69, "lower_mark_eV": -7.7, "upper_mark_eV": -1.4}, "N 2p": {"electrons_per_atom": 4.0, "centre_eV": -5.03, "lower_mark_eV": -10.1, "upper_mark_eV": -0.8}, "S 3p": {"electrons_per_atom": 1.5, "centre_eV": -7.28, "lower_mark_eV": -10.0, "upper_mark_eV": -4.0}}, "shares_within_0.3_eV_of_the_valence_band_top_percent": {"C 2p": 76, "N 2p": 16, "O 2p": 5, "H 1s": 1, "S 3p": 1, "the rest": 2}, "shares_within_0.3_eV_of_the_conduction_band_bottom_percent": {"C 2p": 75, "O 2p": 16, "S 3p": 2, "H 1s": 1, "the rest": 5}, "shares_of_the_highest_filled_state_percent": {"C 2p": 71, "N 2p": 18, "O 2p": 6, "H 1s": 1, "S 3p": 1, "the rest": 3}, "shares_of_the_lowest_empty_state_percent": {"C 2p": 76, "O 2p": 17, "S 3p": 1, "the rest": 5}}, "ground_state": {"method": "r²SCAN+rVV10", "program": "our DFT code", "energy_above_hull_meV_per_atom": 203, "magnetic_order": "none"}, "notes_on_the_results": {"notes": ["What a shell has below the lowest energy that is counted, as in the 2s bands of N, O and F, is left out, so its count can be short. That limit may run through a band here, so the marks and centres of N 2p and S 3p may depend on it.", "The remaining notes are on the crystal's structure and ground state.", "Its volume ends 8% smaller than in the measured structure from which it began. The calculation leaves out thermal and zero-point expansion."]}, "run_times": {"this_property": ["Our DFT code, r²SCAN+rVV10 single point with density of states (66 atoms, 60 k-points, 324-point k-mesh for the density of states): 89 s on 16 vCPUs (AMD EPYC)."]}}